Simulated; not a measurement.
{"series": "Ions by the loss of MeCp from M(MeCp)Me2, in the gas", "what_changes": "the central atom, M", "about": "These values are gathered from the members' own records, and the series may have further members that aren't given here. A pair of members is compared in the methods that have both. The methods disagree on it if two put it in opposite orders, each by more than any stated margin, and it's otherwise too close to tell if one is within that margin. Signs are counted likewise. A percentage is null where the mean size is within the margin. Agreement between methods doesn't show that they're right.", "quantities": [{"quantity": "the threshold at 0 K of dissociative attachment, with the electron on what is lost, in eV", "methods_and_checks": ["A threshold is the least energy that an electron has to bring for the parts at rest, with no barrier or resonance calculated, and a negative one means that the step gives out energy. Single points in PySCF, in a triple-zeta basis with diffuse functions (quadruple zeta for CCSD(T)), on ωB97X-D3(BJ) structures, with a shared spin–orbit shift and, unless the value is vertical, zero-point energy. A member may never have been made. Each ion has the lowest form that any start reached. Other isomers weren't searched for, and may lie lower. Thresholds of attachment aren't checked against measurements."], "members": [{"member": "e⁻ + Pt(MeCp)Me2 → PtMe2 + MeCp⁻", "ωB97M-V": 0.75, "PBE0-D3(BJ)": 0.74, "r²SCAN-D4": 0.72, "B2GP-PLYP-D3(BJ)": 0.75}, {"member": "e⁻ + Al(MeCp)Me2 → AlMe2 + MeCp⁻", "ωB97M-V": 1.87, "PBE0-D3(BJ)": 1.7, "r²SCAN-D4": 1.65, "B2GP-PLYP-D3(BJ)": 1.68, "CCSD(T)": 1.73}, {"member": "e⁻ + Ga(MeCp)Me2 → GaMe2 + MeCp⁻", "ωB97M-V": 1.26, "PBE0-D3(BJ)": 1.29, "r²SCAN-D4": 1.25, "B2GP-PLYP-D3(BJ)": 1.35}, {"member": "e⁻ + In(MeCp)Me2 → InMe2 + MeCp⁻", "ωB97M-V": 0.9, "PBE0-D3(BJ)": 0.88, "r²SCAN-D4": 0.83, "B2GP-PLYP-D3(BJ)": 0.97}], "agreement": {"margin": 0.05, "all methods": {"on_each_member's_sign": {"agree": 4, "disagree": 0}, "on_each_pair's_order": {"agree": 6, "disagree": 0}}, "PBE0-D3(BJ) against ωB97M-V": {"on_each_member's_sign": {"agree": 4, "disagree": 0}, "on_each_pair's_order": {"agree": 6, "disagree": 0}, "mean_difference": -0.0425, "mean_absolute_difference_as_percent_of_the_mean_size": 4.8, "mean_absolute_difference_in_changes_between_members_as_percent_of_their_mean_size": 16.4}, "r²SCAN-D4 against ωB97M-V": {"on_each_member's_sign": {"agree": 4, "disagree": 0}, "on_each_pair's_order": {"agree": 6, "disagree": 0}, "mean_difference": -0.0825, "mean_absolute_difference_as_percent_of_the_mean_size": 6.9, "mean_absolute_difference_in_changes_between_members_as_percent_of_their_mean_size": 18.0}, "B2GP-PLYP-D3(BJ) against ωB97M-V": {"on_each_member's_sign": {"agree": 4, "disagree": 0}, "on_each_pair's_order": {"agree": 6, "disagree": 0}, "mean_difference": -0.0075, "mean_absolute_difference_as_percent_of_the_mean_size": 7.3, "mean_absolute_difference_in_changes_between_members_as_percent_of_their_mean_size": 24.5}}}, {"quantity": "the threshold at 0 K of dissociative ionisation, in eV", "methods_and_checks": ["A threshold is the least energy that an electron has to bring for the parts at rest, with no barrier or resonance calculated, and a negative one means that the step gives out energy. Single points in PySCF, in a triple-zeta basis with diffuse functions (quadruple zeta for CCSD(T)), on ωB97X-D3(BJ) structures, with a shared spin–orbit shift and, unless the value is vertical, zero-point energy. A member may never have been made. Each ion has the lowest form that any start reached. Other isomers weren't searched for, and may lie lower. The check that follows covers only the members that are marked as within it. On 16 measured thresholds of dissociative ionisation (of halomethanes, three hydrides and three carbonyls), ωB97M-V is off by a mean of 0.25 eV (2.1%), which passes the limit of 3% that was set beforehand, as do its trends."], "members": [{"member": "e⁻ + Pt(MeCp)Me2 → PtMe2⁺ + MeCp + 2 e⁻", "ωB97M-V": 10.64, "PBE0-D3(BJ)": 10.59, "r²SCAN-D4": 10.57, "B2GP-PLYP-D3(BJ)": 10.83}, {"member": "e⁻ + Al(MeCp)Me2 → AlMe2⁺ + MeCp + 2 e⁻", "ωB97M-V": 9.47, "PBE0-D3(BJ)": 9.45, "r²SCAN-D4": 9.42, "B2GP-PLYP-D3(BJ)": 9.44, "CCSD(T)": 9.56}, {"member": "e⁻ + Ga(MeCp)Me2 → GaMe2⁺ + MeCp + 2 e⁻", "ωB97M-V": 8.74, "PBE0-D3(BJ)": 8.74, "r²SCAN-D4": 8.76, "B2GP-PLYP-D3(BJ)": 8.88}, {"member": "e⁻ + In(MeCp)Me2 → InMe2⁺ + MeCp + 2 e⁻", "ωB97M-V": 8.32, "PBE0-D3(BJ)": 8.24, "r²SCAN-D4": 8.23, "B2GP-PLYP-D3(BJ)": 8.41}], "agreement": {"margin": 0.05, "all methods": {"on_each_member's_sign": {"agree": 4, "disagree": 0}, "on_each_pair's_order": {"agree": 6, "disagree": 0}}, "PBE0-D3(BJ) against ωB97M-V": {"on_each_member's_sign": {"agree": 4, "disagree": 0}, "on_each_pair's_order": {"agree": 6, "disagree": 0}, "mean_difference": -0.0375, "mean_absolute_difference_as_percent_of_the_mean_size": 0.4, "mean_absolute_difference_in_changes_between_members_as_percent_of_their_mean_size": 3.5}, "r²SCAN-D4 against ωB97M-V": {"on_each_member's_sign": {"agree": 4, "disagree": 0}, "on_each_pair's_order": {"agree": 6, "disagree": 0}, "mean_difference": -0.0475, "mean_absolute_difference_as_percent_of_the_mean_size": 0.6, "mean_absolute_difference_in_changes_between_members_as_percent_of_their_mean_size": 4.6}, "B2GP-PLYP-D3(BJ) against ωB97M-V": {"on_each_member's_sign": {"agree": 4, "disagree": 0}, "on_each_pair's_order": {"agree": 6, "disagree": 0}, "mean_difference": 0.0975, "mean_absolute_difference_as_percent_of_the_mean_size": 1.2, "mean_absolute_difference_in_changes_between_members_as_percent_of_their_mean_size": 9.2}}}, {"quantity": "the threshold at 0 K of dissociative attachment, with the electron on what remains, in eV", "methods_and_checks": ["A threshold is the least energy that an electron has to bring for the parts at rest, with no barrier or resonance calculated, and a negative one means that the step gives out energy. Single points in PySCF, in a triple-zeta basis with diffuse functions (quadruple zeta for CCSD(T)), on ωB97X-D3(BJ) structures, with a shared spin–orbit shift and, unless the value is vertical, zero-point energy. A member may never have been made. Each ion has the lowest form that any start reached. Other isomers weren't searched for, and may lie lower. Thresholds of attachment aren't checked against measurements."], "members": [{"member": "e⁻ + Pt(MeCp)Me2 → PtMe2⁻ + MeCp", "ωB97M-V": 1.4, "PBE0-D3(BJ)": 1.42, "r²SCAN-D4": 1.37, "B2GP-PLYP-D3(BJ)": 1.62}, {"member": "e⁻ + Al(MeCp)Me2 → AlMe2⁻ + MeCp", "ωB97M-V": 2.54, "PBE0-D3(BJ)": 2.48, "r²SCAN-D4": 2.44, "B2GP-PLYP-D3(BJ)": 2.53, "CCSD(T)": 2.41}, {"member": "e⁻ + Ga(MeCp)Me2 → GaMe2⁻ + MeCp", "ωB97M-V": 1.88, "PBE0-D3(BJ)": 1.95, "r²SCAN-D4": 1.87, "B2GP-PLYP-D3(BJ)": 2.07}, {"member": "e⁻ + In(MeCp)Me2 → InMe2⁻ + MeCp", "ωB97M-V": 1.27, "PBE0-D3(BJ)": 1.27, "r²SCAN-D4": 1.16, "B2GP-PLYP-D3(BJ)": 1.39}], "agreement": {"margin": 0.05, "all methods": {"on_each_member's_sign": {"agree": 4, "disagree": 0}, "on_each_pair's_order": {"agree": 6, "disagree": 0}}, "PBE0-D3(BJ) against ωB97M-V": {"on_each_member's_sign": {"agree": 4, "disagree": 0}, "on_each_pair's_order": {"agree": 6, "disagree": 0}, "mean_difference": 0.0075, "mean_absolute_difference_as_percent_of_the_mean_size": 2.1, "mean_absolute_difference_in_changes_between_members_as_percent_of_their_mean_size": 9.6}, "r²SCAN-D4 against ωB97M-V": {"on_each_member's_sign": {"agree": 4, "disagree": 0}, "on_each_pair's_order": {"agree": 6, "disagree": 0}, "mean_difference": -0.0625, "mean_absolute_difference_as_percent_of_the_mean_size": 3.5, "mean_absolute_difference_in_changes_between_members_as_percent_of_their_mean_size": 8.6}, "B2GP-PLYP-D3(BJ) against ωB97M-V": {"on_each_member's_sign": {"agree": 4, "disagree": 0}, "on_each_pair's_order": {"agree": 6, "disagree": 0}, "mean_difference": 0.13, "mean_absolute_difference_as_percent_of_the_mean_size": 7.6, "mean_absolute_difference_in_changes_between_members_as_percent_of_their_mean_size": 17.7}}}]}